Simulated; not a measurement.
{"formula": "SrCaPdCu", "space_group": "Amm2", "property": "electric field gradients and quadrupole couplings", "method": {"name": "r²SCAN", "program": "our DFT code", "known_error": "In our tests on 74 crystals, 83 quadrupole couplings of various elements lay typically 10% from the measured ones, and within 25% four times in five, though small ones can be far off."}, "notes": ["The gradients are for atoms at rest. Vzz is the tensor's principal value of largest size. A coupling is the size of eQVzz/h, for the isotope's tabulated quadrupole moment Q (Stone, IAEA, INDC(NDS)-0833, 2021).", "The gradient at Pd is what is left of large parts that cancel. In our repeats of gradients over 0.3 × 10²¹ V/m² that passed our other checks, our DFT code's and VASP's sizes differed by over a quarter at 3 of 36 sites of Pd and 12 of 55 of Pt."], "caution": "Some of these results are doubtful; see the notes after them.", "structure": {"cell": {"a": 4.328, "b": 4.213, "c": 11.234}, "sites": [["Sr", "2a", 0, 0, 0], ["Ca", "2b", 0.5, 0, 0.2797], ["Pd", "2a", 0, 0, 0.711], ["Cu", "2b", 0.5, 0, 0.5865]], "relaxed_in": "r²SCAN", "starting_structure": "a calculated one from the Alexandria database"}, "values": {"sites": {"Sr": {"Vzz_1e21_V_per_m2": 2.1, "asymmetry": 0.14, "isotope": "87Sr", "quadrupole_coupling_size_MHz": 15.5, "highest_NQR_line_MHz": 2.58}, "Ca": {"Vzz_1e21_V_per_m2": 1.46, "asymmetry": 0.85, "isotope": "43Ca", "quadrupole_coupling_size_MHz": 1.44, "highest_NQR_line_MHz": 0.284}, "Pd": {"Vzz_1e21_V_per_m2": -4.05, "asymmetry": 0.73, "isotope": "105Pd", "quadrupole_coupling_size_MHz": 64.6, "highest_NQR_line_MHz": 17.9}, "Cu": {"Vzz_1e21_V_per_m2": 4.63, "asymmetry": 0.38, "Vzz_axis": "along b", "isotope": "63Cu", "quadrupole_coupling_size_MHz": 24.6, "highest_NQR_line_MHz": 12.6}}}, "ground_state": {"method": "r²SCAN", "program": "our DFT code", "energy_above_hull_meV_per_atom": 30, "magnetic_order": "none"}, "notes_on_the_results": {"notes": ["By Löwdin's projections, Cu's d orbitals hold 9.78 electrons, and dxy + dx²−y² − (dxz + dyz)/2 − dz² is 0.00, with z along the axis of Vzz. These counts move charge from anions to cations, so they compare only between sites with like neighbours, and to about 0.03 electron. A positive imbalance makes Vzz more positive, but uneven p orbitals, which aren't counted, often outweigh it.", "At Sr, Ca and Pd, a coarser mesh of k-points may change the gradient by up to a quarter, or by 0.04 × 10²¹ V/m² where it is small.", "Where the asymmetry is near 1, Vzz's sign and axis say little."]}, "run_times": {"this_property": ["Our DFT code, r²SCAN single point with electric field gradients, 2 runs (4 atoms): 21 s (3,840 k-points) and 49 s (10,164 k-points) on 16 vCPUs (AMD EPYC).", "Our DFT code, r²SCAN single point (4 atoms, 2,112 k-points): 67 s on 4 vCPUs (AMD EPYC).", "Together these used 23 vCPU-minutes."]}}